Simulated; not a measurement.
{"material": "amorphous SiO₂/largely crystalline HfO₂ with an oxide layer of La, at 10.9×10¹⁴ cations/cm²", "family": "thinner and thicker dipole layers between amorphous silica and largely crystalline hafnia", "design": {"dopant": "La", "codopant": null, "share": 50, "cations": 12}, "added_cations_1e14_per_cm2": {"La": 10.88}, "method": "Learned potentials made this structure. NEP89 quenched the two films, and PET-MAD relaxed them, and then, with every mass set to 25 u, melted the middle of the stack at 5000 K, held it at 3200 K for 4.5 ps, cooled it to 1400 K in 9 ps and then to 100 K, and relaxed it. r²SCAN at 500 eV (PAW, Γ point, dipole correction) then relaxed it for up to 12 steps, towards 0.12 eV/Å. Atoms tagged 0 stayed where the potentials put them, and those tagged 2 moved as one body. The undoped stacks' and crystalline oxides' values were calculated beforehand in the DFT code, with the same PAW files. A threshold shift is the vacuum step of a blank, which is the same stack with a layer of HfO₂, less this stack's. The blank's layer has as many cations as this one. What HSE06 adds to the blank is taken from a blank with eight. No cell was tested for whether bonds still join the silica to the hafnia.", "check_against_measurements": "At this dose the method failed its check. With La, Al and Y, mean shifts from the blank were 0.37 V off, where predicting no shift gives 0.29, though the three came out in the measured order. From the stack with no layer, which wasn't the check's zero, they were 0.20 V off. The measured values were interpolated or scaled from other doses, and the other elements and quantities are unchecked at this one. Measured with La alone, in other stacks: −55 mV for each 10¹⁴/cm² (Suarez-Segovia et al., IEEE Electron Device Letters), and −0.35 V from a cap of unknown dose (Sato et al., VLSI Symposium 2008).", "limits": "There is no silicon channel, gate metal or fixed charge, and the layer was put at the interface by hand. The potentials have no explicit long-range electrostatics. PET-MAD's energies favour large dipoles more than r²SCAN's do, so it probably exaggerates differences between layers. The slab's free faces can set its gap. The melt's height is fixed by an assumed volume for each oxide, which the added thickness mostly repeats.", "note": "This is one small glass. Its step scatters from glass to glass by 0.6 to 1.2 V, depending on the layer, so only the mean of many is a prediction. A state's shares are as the DFT code divides it among the atoms, and another division would give other shares.", "zero_of_the_shifts": "The blank only adds HfO₂ to HfO₂, which should shift nothing, yet its vacuum step lies 0.41 ± 0.05 V from that of the stack with no layer, for an unknown cause. So the zero of these shifts is unsure by about that much, and those from the blank were mostly more negative than the measured ones.", "threshold_shift_of_all_cells_V": {"mean": -0.911, "standard_error": 0.063, "cells": 128, "mean_from_the_stack_with_no_layer": -0.501}, "r2SCAN": {"vacuum_step_hafnia_less_silica_eV": 0.179, "slab_gap_eV": 3.724, "highest_filled_state_shares": {"O": 0.94, "Si": 0.0, "Hf": 0.03, "La": 0.02}, "lowest_empty_state_shares": {"O": 0.45, "Si": 0.04, "Hf": 0.03, "La": 0.48}, "threshold_shift_V": -1.536, "largest_force_left_eV_per_angstrom": 0.066, "dopants": {"La": {"effective_coordination_number": 4.73, "oxygen_bond_angstrom": 2.391, "share_of_its_oxygens_on_Si": 0.38, "share_of_its_oxygens_on_Hf": 0.6}}, "Si_O_Si_bridges": 40, "oxygens_on_one_Si": 16, "O_O_bonds": 0}, "structure_from_the_learned_potentials": {"cell_angstrom": [10.5, 10.5, 31.0], "elements": "O Si O Si O O O Si Si Si Si O O O O O O O Si O O O O O O O O Si Si O O O Si Si Si Si O O O O O Si O Si Si O O Si O O O Si Si Si O O Si O O O O O O O O O O Si Si O O Si O O O O Hf O Hf O Hf O O O O O O O Hf O O O O Hf O Hf Hf Hf Hf Hf O O O O O O O O Hf Hf O O O O O O O O Hf Hf O O Hf O Hf O O Hf O Hf O Hf O O Hf O Hf O Hf Hf O Hf O O O O La La O La O O O O O O La La O O La O La O O La O O La La O La La O", "tags": "111000110111011110001100110111010010110011110001111000000001000001000001122112111111121221121221221122221211112111222112122222222112112122121122111111111111111111111111111111", "positions_angstrom": [[8.396, 4.695, 12.091], [2.781, 3.331, 13.812], [6.53, 2.614, 9.893], [8.991, 2.382, 6.412], [5.299, 9.043, 7.311], [9.316, 6.219, 5.326], [0.45, 4.997, 11.92], [9.305, 1.46, 11.415], [4.609, 7.704, 7.894], [1.898, 4.952, 11.236], [6.675, 3.915, 15.865], [1.19, 10.006, 14.352], [9.418, 9.768, 7.673], [8.566, 1.425, 12.836], [7.12, 5.708, 10.039], [2.384, 6.464, 10.915], [4.232, 5.237, 9.754], [3.86, 3.095, 8.199], [1.38, 1.75, 6.771], [6.755, 5.609, 5.318], [2.822, 4.172, 12.33], [4.478, 7.789, 9.483], [10.026, 8.776, 5.325], [5.055, 3.831, 6.059], [5.768, 4.789, 12.223], [8.406, 0.834, 10.181], [8.08, 2.36, 7.766], [3.976, 6.714, 10.591], [9.655, 4.46, 11.129], [8.234, 0.465, 15.608], [10.437, 7.407, 7.523], [0.066, 0.437, 11.478], [5.292, 5.45, 5.992], [2.692, 6.386, 6.343], [2.593, 0.766, 9.462], [8.342, 5.941, 8.952], [4.597, 7.271, 11.937], [9.616, 5.341, 9.755], [0.071, 2.704, 6.684], [8.96, 0.892, 5.707], [1.948, 4.142, 9.816], [0.335, 8.799, 13.629], [9.816, 2.886, 10.86], [0.672, 9.55, 10.908], [9.948, 10.167, 6.175], [8.339, 5.241, 7.511], [8.464, 3.611, 5.493], [7.43, 1.611, 9.068], [1.812, 9.877, 9.854], [0.448, 7.527, 14.633], [3.542, 4.412, 14.75], [4.161, 2.634, 6.677], [5.199, 0.071, 7.826], [8.218, 5.172, 5.892], [0.951, 0.298, 6.172], [2.693, 2.35, 6.005], [10.4, 7.28, 5.893], [2.547, 5.174, 7.436], [3.906, 0.121, 8.804], [10.028, 8.707, 10.066], [8.208, 7.57, 8.792], [5.4, 6.366, 7.359], [3.919, 6.022, 5.309], [6.625, 0.3, 8.533], [1.715, 1.569, 8.334], [3.027, 1.567, 10.76], [4.995, 1.237, 6.7], [9.597, 8.398, 8.523], [3.162, 4.442, 8.764], [3.12, 7.67, 7.237], [1.366, 6.71, 5.491], [7.061, 5.565, 11.69], [1.464, 7.908, 18.704], [1.847, 9.714, 25.687], [1.848, 6.216, 25.691], [0.089, 0.187, 19.679], [6.328, 4.565, 21.184], [1.845, 2.714, 25.688], [7.009, 1.623, 20.389], [0.369, 2.765, 22.053], [3.932, 0.993, 21.433], [9.269, 4.852, 19.129], [9.065, 2.563, 20.426], [5.465, 6.217, 22.083], [0.171, 6.159, 22.074], [4.252, 4.466, 23.678], [8.18, 5.471, 21.461], [9.502, 4.472, 23.677], [2.998, 7.965, 25.263], [8.176, 0.204, 21.138], [0.374, 9.658, 22.063], [9.505, 7.964, 23.678], [6.102, 10.48, 12.653], [2.994, 0.965, 25.26], [6.773, 0.967, 23.874], [0.06, 6.386, 18.684], [0.412, 9.714, 24.158], [5.663, 6.216, 24.162], [5.129, 8.042, 21.121], [8.828, 7.412, 21.727], [9.498, 0.971, 23.675], [1.527, 4.466, 23.873], [9.538, 9.718, 25.626], [9.536, 2.719, 25.628], [0.289, 10.205, 17.071], [9.54, 6.216, 25.633], [7.196, 8.03, 20.962], [0.066, 2.305, 17.644], [1.516, 8.755, 20.561], [9.992, 4.411, 21.164], [6.777, 4.468, 23.872], [3.0, 7.651, 21.145], [5.283, 0.423, 15.238], [2.567, 10.495, 20.276], [4.248, 0.966, 23.678], [7.099, 6.216, 25.691], [4.289, 9.717, 25.635], [4.77, 5.037, 19.974], [8.795, 3.043, 18.334], [8.244, 0.967, 25.259], [3.202, 2.758, 21.466], [4.289, 6.214, 25.631], [8.248, 7.965, 25.262], [1.532, 7.966, 23.872], [2.994, 4.464, 25.262], [7.096, 2.718, 25.689], [6.779, 7.965, 23.874], [5.659, 2.717, 24.161], [7.098, 9.715, 25.688], [9.96, 0.941, 21.495], [9.275, 9.036, 13.23], [5.66, 9.715, 24.163], [7.248, 6.974, 12.477], [3.642, 6.242, 16.908], [0.409, 2.716, 24.158], [5.152, 7.996, 19.159], [8.246, 4.467, 25.261], [1.523, 0.965, 23.871], [1.553, 0.805, 18.325], [0.411, 6.217, 24.162], [5.213, 9.844, 21.999], [6.925, 1.02, 14.281], [4.254, 7.972, 23.681], [4.286, 2.716, 25.63], [1.165, 8.68, 12.176], [9.057, 7.322, 17.444], [5.542, 6.096, 18.067], [10.345, 1.228, 15.264], [2.969, 10.253, 17.349], [2.205, 8.242, 16.436], [3.68, 2.04, 13.471], [6.635, 5.544, 15.556], [1.095, 5.029, 19.938], [6.653, 2.974, 14.543], [6.955, 3.576, 19.534], [2.874, 2.298, 18.017], [4.885, 2.764, 11.414], [8.947, 9.615, 18.345], [5.5, 3.531, 16.907], [3.775, 8.228, 14.673], [2.934, 5.0, 21.508], [6.045, 2.703, 21.942], [3.785, 10.121, 13.522], [5.178, 1.052, 19.85], [1.398, 3.017, 14.586], [2.468, 4.244, 16.869], [9.919, 7.885, 20.127], [0.604, 5.719, 16.868], [4.812, 6.264, 14.057], [4.894, 1.163, 17.463], [7.678, 1.252, 18.452], [9.25, 6.191, 15.542], [7.595, 9.05, 11.67], [8.21, 3.803, 16.521]]}, "structure_after_r2SCAN": {"cell_angstrom": [10.5, 10.5, 31.0], "elements": "O Si O Si O O O Si Si Si Si O O O O O O O Si O O O O O O O O Si Si O O O Si Si Si Si O O O O O Si O Si Si O O Si O O O Si Si Si O O Si O O O O O O O O O O Si Si O O Si O O O O Hf O Hf O Hf O O O O O O O Hf O O O O Hf O Hf Hf Hf Hf Hf O O O O O O O O Hf Hf O O O O O O O O Hf Hf O O Hf O Hf O O Hf O Hf O Hf O O Hf O Hf O Hf Hf O Hf O O O O La La O La O O O O O O La La O O La O La O O La O O La La O La La O", "tags": "111000110111011110001100110111010010110011110001111000000001000001000001122112111111121221121221221122221211112111222112122222222112112122121122111111111111111111111111111111", "positions_angstrom": [[8.405, 4.539, 12.0], [2.843, 3.278, 13.765], [6.583, 2.606, 9.902], [8.991, 2.382, 6.412], [5.299, 9.043, 7.311], [9.316, 6.219, 5.326], [0.445, 5.034, 11.879], [9.42, 1.438, 11.322], [4.609, 7.704, 7.894], [1.915, 4.975, 11.248], [6.874, 3.936, 15.675], [1.352, 9.956, 14.205], [9.418, 9.768, 7.673], [8.727, 1.42, 12.759], [7.13, 5.714, 10.039], [2.452, 6.462, 10.91], [4.268, 5.223, 9.713], [3.86, 3.095, 8.199], [1.38, 1.75, 6.771], [6.755, 5.609, 5.318], [2.835, 4.205, 12.333], [4.476, 7.788, 9.474], [10.026, 8.776, 5.325], [5.055, 3.831, 6.059], [5.771, 4.734, 12.17], [8.489, 0.824, 10.111], [8.08, 2.36, 7.766], [4.047, 6.687, 10.587], [9.695, 4.416, 11.066], [8.282, 0.422, 15.45], [10.437, 7.407, 7.523], [0.175, 0.414, 11.36], [5.292, 5.45, 5.992], [2.692, 6.386, 6.343], [2.555, 0.703, 9.434], [8.342, 5.941, 8.952], [4.733, 7.232, 11.896], [9.634, 5.334, 9.714], [0.071, 2.704, 6.684], [8.96, 0.892, 5.707], [1.98, 4.138, 9.835], [0.518, 8.743, 13.484], [9.956, 2.861, 10.766], [0.728, 9.509, 10.807], [9.948, 10.167, 6.175], [8.339, 5.241, 7.511], [8.464, 3.611, 5.493], [7.458, 1.592, 9.07], [1.759, 9.787, 9.63], [0.667, 7.435, 14.411], [3.62, 4.289, 14.745], [4.161, 2.634, 6.677], [5.199, 0.071, 7.826], [8.218, 5.172, 5.892], [0.951, 0.298, 6.172], [2.693, 2.35, 6.005], [10.4, 7.28, 5.893], [2.547, 5.174, 7.436], [3.906, 0.121, 8.804], [10.026, 8.658, 10.064], [8.208, 7.57, 8.792], [5.4, 6.366, 7.359], [3.919, 6.022, 5.309], [6.625, 0.3, 8.533], [1.715, 1.569, 8.334], [2.951, 1.424, 10.781], [4.995, 1.237, 6.7], [9.597, 8.398, 8.523], [3.162, 4.442, 8.764], [3.12, 7.67, 7.237], [1.366, 6.71, 5.491], [7.098, 5.479, 11.691], [1.589, 7.886, 18.503], [2.004, 9.732, 25.437], [2.005, 6.234, 25.441], [0.261, 0.193, 19.476], [6.476, 4.578, 20.964], [2.002, 2.731, 25.437], [7.154, 1.646, 20.163], [0.529, 2.789, 21.799], [4.069, 0.989, 21.195], [9.392, 4.867, 18.906], [9.222, 2.56, 20.18], [5.616, 6.239, 21.832], [0.33, 6.172, 21.807], [4.409, 4.484, 23.428], [8.325, 5.483, 21.23], [9.658, 4.489, 23.426], [3.155, 7.982, 25.013], [8.346, 0.194, 20.826], [0.529, 9.673, 21.827], [9.662, 7.982, 23.428], [6.246, 10.416, 12.521], [3.151, 0.982, 25.01], [6.93, 0.984, 23.624], [0.103, 6.441, 18.451], [0.569, 9.732, 23.908], [5.82, 6.233, 23.912], [5.274, 8.064, 20.888], [8.952, 7.422, 21.502], [9.655, 0.988, 23.425], [1.684, 4.484, 23.623], [9.695, 9.736, 25.376], [9.693, 2.736, 25.377], [0.392, 10.182, 16.885], [9.697, 6.234, 25.383], [7.34, 8.037, 20.712], [0.197, 2.32, 17.423], [1.66, 8.747, 20.341], [10.14, 4.421, 20.91], [6.934, 4.485, 23.622], [3.158, 7.66, 20.908], [5.378, 0.462, 15.055], [2.721, 10.477, 20.044], [4.405, 0.983, 23.427], [7.256, 6.233, 25.44], [4.446, 9.734, 25.385], [4.902, 5.028, 19.745], [8.926, 3.066, 18.104], [8.401, 0.984, 25.009], [3.405, 2.77, 21.23], [4.446, 6.231, 25.381], [8.405, 7.983, 25.012], [1.689, 7.983, 23.621], [3.151, 4.481, 25.011], [7.253, 2.736, 25.438], [6.936, 7.982, 23.623], [5.816, 2.735, 23.911], [7.255, 9.732, 25.438], [10.112, 0.957, 21.26], [9.45, 8.985, 13.131], [5.817, 9.732, 23.912], [7.388, 6.844, 12.52], [3.771, 6.231, 16.647], [0.566, 2.734, 23.908], [5.304, 8.016, 18.931], [8.403, 4.484, 25.011], [1.68, 0.983, 23.621], [1.673, 0.799, 18.1], [0.568, 6.234, 23.912], [5.375, 9.866, 21.752], [7.029, 1.03, 14.12], [4.411, 7.989, 23.43], [4.443, 2.733, 25.38], [1.328, 8.656, 12.024], [9.1, 7.38, 17.25], [5.656, 6.097, 17.858], [10.412, 1.156, 15.092], [3.093, 10.292, 17.109], [2.32, 8.251, 16.276], [3.769, 2.038, 13.321], [6.778, 5.568, 15.372], [1.238, 5.04, 19.642], [6.813, 2.991, 14.364], [7.12, 3.604, 19.332], [2.983, 2.314, 17.844], [4.806, 2.801, 11.258], [9.02, 9.646, 18.233], [5.755, 3.545, 16.761], [3.942, 8.258, 14.561], [3.064, 5.019, 21.254], [6.237, 2.719, 21.718], [3.91, 10.114, 13.382], [5.328, 1.071, 19.625], [1.446, 2.945, 14.477], [2.44, 4.256, 16.813], [10.022, 7.925, 19.903], [0.658, 5.771, 16.653], [4.809, 6.21, 14.08], [5.012, 1.239, 17.264], [7.786, 1.293, 18.211], [9.307, 6.26, 15.3], [7.687, 8.909, 11.652], [8.43, 3.859, 16.269]]}, "run_times": ["melt and quench of 2 cells with the learned potential PET-MAD, 64 runs (174 atoms): 2,395 to 6,739 s each on 4 vCPUs (AMD EPYC, Intel Xeon).", "r²SCAN relaxation, 128 runs (174 atoms): 139 to 1,175 s each on 16 vCPUs (AMD EPYC, Intel Xeon).", "HSE06 single point, 4 runs (174 atoms): 492 to 1,382 s each on 16 vCPUs (AMD EPYC, Intel Xeon)."]}